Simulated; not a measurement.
{"formula": "VTeS2", "space_group": "P2/m", "property": "electric field gradients and quadrupole couplings", "method": {"name": "r²SCAN+rVV10", "program": "dft", "known_error": "In our tests on 74 crystals, none a known magnet or with a U, 83 quadrupole couplings lay typically 10% from the measured ones, but small ones can be far off, and in four salts with nearly degenerate d orbitals Fe's Mössbauer splittings were mostly 1.6 to 3 times too large."}, "notes": ["The gradients are for atoms at rest. Vzz is the tensor's principal value of largest size. A coupling is the size of eQVzz/h, for the isotope's tabulated quadrupole moment Q (Stone, IAEA, INDC(NDS)-0833, 2021). A site's number counts its element's sites in the structure's order.", "Spin–orbit coupling is left out, which can move the gradients at and beside Te. In our tests it moved some heavy elements' by next to nothing, and Bi's in Bi₂Se₃ by over half.", "The gradients are those of the magnetic state, whose order, uneven filling of the orbitals or slight distortion can give a site a gradient or an asymmetry that the structure's symmetry forbids. Where it makes a site's atoms differ, the largest is given. An NQR line leaves out the hyperfine field of that order, which would split it.", "The remaining notes are on the crystal's structure and ground state.", "Without a U, r²SCAN+rVV10 can turn an insulating sulfide or selenide with moments into a metal, as r²SCAN did GaV₄S₈ in our tests, though most such metals had no gap in HSE06 either.", "r²SCAN+rVV10 can give a metal moments that are too large, or that the real one lacks, and can choose the wrong order."], "caution": "Some of these results are doubtful; see the notes after them.", "structure": {"cell": {"a": 5.606, "b": 3.176, "c": 10.17, "beta": 99.29}, "sites": [["V", "1a", 0, 0, 0], ["V", "1e", 0.5, 0.5, 0], ["Te", "2m", 0.2485, 0, 0.5514], ["S", "2m", 0.3732, 0, 0.144], ["S", "2n", 0.1248, 0.5, 0.856]], "relaxed_in": "r²SCAN+rVV10", "starting_structure": "a calculated one from the Alexandria database"}, "values": {"sites": {"V1": {"Vzz_1e21_V_per_m2": -4.33, "asymmetry": 0.27, "Vzz_axis": "at 50° to its shortest bond (to S)", "isotope": "51V", "quadrupole_coupling_size_MHz": 5.45, "highest_NQR_line_MHz": 1.16}, "V2": {"Vzz_1e21_V_per_m2": -4.03, "asymmetry": 0.06, "Vzz_axis": "at 52° to its shortest bond (to S)", "isotope": "51V", "quadrupole_coupling_size_MHz": 5.07, "highest_NQR_line_MHz": 1.09}, "Te": {"Vzz_1e21_V_per_m2": -52.6, "asymmetry": 0.32}, "S1": {"Vzz_1e21_V_per_m2": -3.57, "asymmetry": 0.02, "isotope": "33S", "quadrupole_coupling_size_MHz": 5.99, "highest_NQR_line_MHz": 2.99}, "S2": {"Vzz_1e21_V_per_m2": -3.91, "asymmetry": 0.05, "isotope": "33S", "quadrupole_coupling_size_MHz": 6.56, "highest_NQR_line_MHz": 3.28}}}, "ground_state": {"method": "r²SCAN+rVV10", "program": "dft", "energy_above_hull_meV_per_atom": 66, "magnetic_order": "ferromagnetic", "kind_of_order_is_decided_in_this_method": false}, "notes_on_the_results": {"notes": ["By Löwdin's projections, V1's d orbitals hold 3.77 electrons, and dxy + dx²−y² − (dxz + dyz)/2 − dz² is −0.11, with z along the axis of Vzz; V2's d orbitals hold 3.78 electrons, and dxy + dx²−y² − (dxz + dyz)/2 − dz² is −0.11, with z along the axis of Vzz. These counts move charge from anions to cations, so they compare only between sites with like neighbours, and to about 0.03 electron. A positive imbalance makes Vzz more positive, but uneven p orbitals, which aren't counted, often outweigh it.", "At Te, S1 and S2, a coarser mesh of k-points may change the gradient by up to a quarter, or by 0.04 × 10²¹ V/m² where it is small.", "The remaining notes are on the crystal's structure and ground state.", "The magnetic order is undecided, since the lowest states are too close to rank with confidence."]}, "run_times": {"this_property": ["r²SCAN+rVV10 single point with electric field gradients, 2 runs (8 atoms, spin-polarised): 84 s (1,080 k-points) and 2.5 min (2,352 k-points) on 16 vCPUs (AMD EPYC).", "r²SCAN+rVV10 single point (8 atoms, 512 k-points, spin-polarised): 55 s on 16 vCPUs (AMD EPYC).", "Together these used 78 vCPU-minutes."]}}